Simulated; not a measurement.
{"formula": "RbNaPaBr6", "space_group": "P-31c", "property": "magnetic ground state among collinear orders", "method": {"name": "r²SCAN+rVV10", "program": "dft", "known_error": "On compounds of Ce, Yb and the actinides in our tests, it told rightly whether a magnet has a net moment or is an antiferromagnet in 29 of 41, and gave moments to 30 of 43 that have no magnetic order. Its competing phases and elements may have used any of our builds. Put on one zero, their energies agreed within 0.13 meV per atom in nine of ten, but about one magnetic run in fifty ended in another state."}, "notes": ["The moments are spins alone, and a site's is that within a sphere whose radius is about 0.4 of its atom's shortest bond.", "The values with spin–orbit coupling rest on a further run, with no atom moved and the spins started along c. All the others leave it out.", "Few compounds of Pa have been made, so a missing competing phase is likelier than usual.", "A partly filled 5f shell has several states in r²SCAN, and a calculation can end in one that is up to 0.1 eV per atom above the lowest, with another gap and another ranking of the magnetic orders.", "The moments on protactinium are the spins alone, without the orbital moment, which opposes the spin and is usually as large or larger. The real moments on protactinium, and their order, may be quite different, or they may vanish.", "r²SCAN puts the filled 5f levels of protactinium too high and the empty ones too low, so the real gap may be much wider than r²SCAN's, as it was by 1.5 to 2 eV in our tests of three dioxides.", "With spin–orbit coupling a gap in r²SCAN+rVV10 is usually too narrow, so it needn't be nearer the real one than the gap without."], "caution": "Some of these results are doubtful; see the notes after them.", "values": {"magnetic_order": "ferromagnetic", "kind_of_order_is_decided_in_this_method": false, "net_moment_μB_per_formula_unit": 1.0, "magnetisation_T": 0.034, "site_moments_μB": {"Pa": 0.97}, "with_spin_orbit": {"sizes_of_spin_moments_μB": {"Pa": 0.9}, "net_spin_moment_μB_per_formula_unit": 0.94}, "without_it_on_the_same_k_points": {"sizes_of_spin_moments_μB": {"Pa": 0.97}, "net_spin_moment_μB_per_formula_unit": 1.0}}, "structure": {"cell": {"a": 7.472, "c": 14.128}, "sites": [["Rb", "2b", 0, 0, 0], ["Na", "2c", "1/3", "2/3", 0.25], ["Pa", "2d", "2/3", "1/3", 0.25], ["Br", "12i", 0.0131, 0.378, 0.6343]], "relaxed_in": "r²SCAN+rVV10", "starting_structure": "a calculated one from the Alexandria database"}, "ground_state": {"method": "r²SCAN+rVV10", "program": "dft", "energy_above_hull_meV_per_atom": 25}, "notes_on_the_results": {"notes": ["The magnetic order is undecided, since the lowest states are too close to rank with confidence. One of them has opposed spins and no net moment, and the values are for another. The spins lie 7.5 Å or more apart and hardly couple, so they would be paramagnetic at all but the lowest temperatures.", "This is the lowest state found from seven collinear starts. With the full k-points, and relaxed only where that promised a gain, the best other state, in which the share of Pa–Pa pairs that are opposed is none at 7.47 Å and all at 8.28 Å, lies within 0.1 meV per Pa of it."]}}